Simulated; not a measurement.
{"formula": "W2O3I4", "space_group": "P2/m", "property": "phonon spectrum", "method": {"name": "harmonic phonons by finite displacements in r²SCAN+U+rVV10", "program": "Our DFT code for the forces and phonopy 4.13 for the interpolation, with our own scripts for the force constants and sums", "known_error": "In our tests of r²SCAN, 11 of 136 crystals with a measured structure had an imaginary mode, and in 7 crystals whose lowest mode was at 20i to 73i cm⁻¹, VASP's lay within 9 cm⁻¹ of it."}, "notes": ["The force constants are from frozen waves at 6 distinct wavevectors, on a superlattice that is at least 15 Å across.", "In its magnetic state the force constants repeat in a cell 2 times the primitive one, in which modes are counted.", "The electrons are smeared by 0.15 eV, which weakens any anomaly that comes from the Fermi surface.", "The modes are counted in a larger cell than the crystal's primitive one, and each wave holds several of the crystal's own. So Γ, the zone's boundary and a wave that doubles the cell are here the larger cell's, and no frequency counts as the crystal's value at one of those.", "r²SCAN can invent an imaginary mode in a magnetic metal: in our test it gave a stable ferromagnet (hcp Co) a large one, in two programs.", "The k-points can move a metal's low modes far: in our tests a denser mesh raised one by half in one metal, and made a large imaginary one real in another.", "The spectrum is that of this magnetic state, and weak moments that the real metal lacks could hide an instability.", "A negative frequency is an imaginary one.", "Wavevectors q are in the reciprocal axes of the conventional cell.", "The values leave out spin–orbit coupling.", "The remaining notes are on the crystal's structure and ground state.", "The magnetic orders were compared without spin–orbit coupling, which is strong on W, and can change which is lowest.", "r²SCAN+U+rVV10 can choose the wrong magnetic order, or give one to a crystal that really has none.", "A U can give moments to a compound with one d electron that really has none, as it does the metal SrVO₃, and VO₂, whose ions really pair."], "caution": "Some of these results are doubtful; see the notes after them.", "values": {"has_imaginary_modes": true, "most_imaginary_frequency_cm-1": -45, "most_imaginary_at": "Γ, in the larger cell", "highest_frequency_cm-1": 898, "dispersion_in_the_larger_cell_cm-1": {"(ζ, 0, 0)": {"ζ = 0": [-45, 0, 0, 0, 15, 46, 46, 48, 49, 53, 55, 58, 58, 62, 62, 73, 79, 81, 83, 88, 119, 127, 131, 133, 139, 140, 140, 146, 161, 165, 178, 185, 185, 188, 202, 209, 243, 253, 255, 282, 289, 310, 311, 312, 341, 365, 373, 410, 476, 654, 666, 834, 867, 878], "ζ = 1/4*": [-44, 12, 21, 24, 43, 44, 45, 46, 46, 53, 54, 59, 63, 63, 65, 68, 82, 82, 88, 119, 120, 121, 128, 131, 134, 139, 140, 142, 145, 161, 165, 180, 184, 188, 211, 237, 239, 253, 271, 281, 296, 301, 312, 317, 354, 356, 371, 408, 475, 655, 722, 769, 871, 895], "ζ = 1/2": [-43, 27, 31, 32, 34, 38, 40, 47, 47, 51, 56, 59, 63, 64, 65, 65, 76, 81, 85, 88, 119, 129, 131, 134, 139, 141, 142, 144, 161, 165, 178, 182, 184, 187, 206, 213, 249, 252, 280, 286, 290, 315, 323, 324, 336, 362, 369, 407, 474, 644, 717, 813, 851, 896]}, "(0, ζ, 0)": {"ζ = 0": [-45, 0, 0, 0, 15, 46, 46, 48, 49, 53, 55, 58, 58, 62, 62, 73, 79, 81, 83, 88, 119, 127, 131, 133, 139, 140, 140, 146, 161, 165, 178, 185, 185, 188, 202, 209, 243, 253, 255, 282, 289, 310, 311, 312, 341, 365, 373, 410, 476, 654, 666, 834, 867, 878], "ζ = 1/4*": [30, 37, 38, 46, 49, 53, 53, 54, 55, 55, 55, 57, 59, 61, 69, 71, 72, 75, 80, 131, 131, 134, 135, 137, 138, 154, 157, 159, 160, 168, 174, 182, 191, 193, 203, 204, 214, 254, 274, 286, 287, 317, 329, 338, 341, 353, 356, 373, 615, 653, 656, 843, 846, 867], "ζ = 1/2": [-43, 21, 31, 33, 33, 38, 39, 44, 50, 54, 56, 59, 65, 66, 66, 68, 75, 81, 81, 88, 119, 129, 131, 137, 137, 141, 142, 143, 161, 161, 179, 184, 185, 187, 207, 212, 249, 253, 280, 286, 290, 314, 322, 324, 336, 362, 369, 408, 474, 644, 717, 811, 850, 897]}, "(0, 0, ζ)": {"ζ = 0": [-45, 0, 0, 0, 15, 46, 46, 48, 49, 53, 55, 58, 58, 62, 62, 73, 79, 81, 83, 88, 119, 127, 131, 133, 139, 140, 140, 146, 161, 165, 178, 185, 185, 188, 202, 209, 243, 253, 255, 282, 289, 310, 311, 312, 341, 365, 373, 410, 476, 654, 666, 834, 867, 878], "ζ = 1/4*": [-45, 6, 13, 15, 23, 44, 47, 48, 48, 53, 54, 56, 59, 62, 63, 72, 79, 81, 82, 88, 119, 127, 131, 135, 138, 141, 141, 144, 161, 164, 178, 185, 185, 191, 203, 210, 243, 252, 255, 282, 288, 309, 311, 312, 341, 365, 373, 413, 475, 654, 666, 834, 867, 879], "ζ = 1/2": [-44, 8, 15, 18, 32, 42, 47, 47, 49, 52, 52, 53, 59, 63, 63, 74, 77, 81, 82, 88, 119, 127, 131, 135, 140, 140, 140, 144, 161, 162, 177, 185, 186, 194, 203, 210, 243, 252, 255, 282, 288, 310, 311, 312, 341, 365, 373, 416, 475, 654, 666, 834, 868, 879]}}, "density_of_states": {"bin_width_cm-1": 50, "percent_of_modes": [13, 22, 16, 11, 7, 6, 8, 5, 1, 1, 1, 0, 1, 2, 1, 1, 1, 4], "percent_imaginary": 0.4}, "mean_frequency_cm-1": null, "zero_point_energy_meV_per_atom": null, "vibrational_entropy_J_per_K_mol_atoms": null, "isochoric_heat_capacity_J_per_K_mol_atoms": null}, "structure": {"cell": {"a": 7.614, "b": 3.81, "c": 8.823, "beta": 111.54}, "sites": [["W", "1a", 0, 0, 0], ["W", "1d", 0.5, 0, 0], ["O", "1b", 0, 0.5, 0], ["O", "2m", 0.2599, 0, 0.9996], ["I", "2m", 0.1406, 0, 0.3327], ["I", "2n", 0.3943, 0.5, 0.7492]], "relaxed_in": "r²SCAN+U+rVV10 (U = 3 eV on W)", "starting_structure": "a calculated one from the Open Quantum Materials Database"}, "ground_state": {"method": "r²SCAN+U+rVV10", "program": "our DFT code", "energy_above_hull_meV_per_atom": 57, "magnetic_order": "antiferromagnetic"}, "notes_on_the_results": {"notes": ["The imaginary modes weren't calculated again with more k-points, although too few can make one where the bands are steep.", "There are imaginary modes at 4 of the 6 wavevectors that were calculated. The lowest calculated mode is 45i cm⁻¹ at Γ. It has 87% of its kinetic energy on W and 13% on I, and moves the atoms mostly along b. W moves furthest. So the crystal, as calculated, would distort at 0 K, unless zero-point motion prevents it. Heat can make such a structure stable, which harmonic phonons can't show.", "At Γ the optical modes are at 45i, 15, 46, 46, 48, 49, 53, 55, 58, 58, 62, 62, 73, 79, 81, 83, 88, 119, 127, 131, 133, 139, 140, 140, 146, 161, 165, 177, 185, 185, 188, 202, 209, 243, 253, 255, 282, 289, 310, 311, 312, 341, 365, 373, 410, 476, 654, 666, 834, 867 and 878 cm⁻¹.", "On the zone's boundary, where a wave doubles the cell, the lowest mode at each point is 44i cm⁻¹ at q = (0, 0, 1/2), 43i cm⁻¹ at q = (1/2, 0, −1/2), 43i cm⁻¹ at q = (1/2, 0, 0), 37 cm⁻¹ at q = (1/4, 1/4, 1/4) and 39 cm⁻¹ at q = (1/4, 1/4, −1/4).", "The sums over the modes don't count as values, since they need every mode to be real. With every imaginary mode, which is 0.4% of all, taken as a real one of the same size, the sums over the zone give a mean frequency of 221 cm⁻¹, a zero-point energy of 41.0 meV per atom, and at 298 K an entropy of 35.5 and a heat capacity of 21.9 J/(K·mol of atoms). The lowest gap in the spectrum runs from 416 to 474 cm⁻¹.", "It's calculated as a metal, without LO–TO splitting, so if the real crystal has a gap, the top of each band of modes may be too low.", "The forces are those of its calculated antiferromagnetic order at 0 K.", "The dispersion's lines are in the reciprocal axes of the conventional cell, and run from Γ up to the wave that doubles the cell in which modes are counted, so each point also has the modes that are folded onto it. A point with * is interpolated, which is least sure for the lowest branches, and can make a real mode imaginary.", "The remaining notes are on the crystal's structure and ground state.", "The crystal's relaxation began in space group C2/m with 18 atoms in the primitive cell, and ended within 0.03 Å of the higher symmetry of space group P2/m.", "A U works against bonds between atoms of Mo or W, and favours moments in their place. In this crystal, atoms of Mo or W have moments, and their polyhedra share edges or faces. Not all such neighbours really bond. But if these do, their moments, their couplings and the gap may be false, and a form with shorter bonds may be more stable. An oxide may also seem much more stable than it is: of 36 with such moments, the U lowered the energy above the hull in 28, and by over 100 meV per atom in 11.", "The crystal comes out as a metal with its U, which suits insulators: a U favours moments, and an order of charges or orbitals that would open a gap can be missed.", "Spin–orbit coupling takes the ground state's density of states at the Fermi level from 0.08 to 0.10 per eV per atom."]}, "run_times": {"this_property": ["Our DFT code, r²SCAN+U+rVV10 single point, 121 runs (spin-polarised): from 67 s (36 atoms, 64 k-points) to 8.5 min (72 atoms, 32 k-points) on 16 vCPUs, summing to 8.0 h.", "Our DFT code, r²SCAN+U+rVV10 single point, 17 runs (72 atoms, 32 k-points, spin-polarised): 2.2 to 6.3 min each on 32 vCPUs (Intel Xeon), summing to 55 min.", "phonopy, phonon spectrum and thermal properties from given force constants (18 atoms): 3 s on 4 vCPUs (Intel Xeon).", "phonopy, phonon density of states from given force constants (18 atoms): 2 s on 4 vCPUs (Intel Xeon).", "phonopy, phonon dispersion from given force constants (18 atoms): 2 s on 4 vCPUs (Intel Xeon).", "Together these used 157 vCPU-hours."]}}